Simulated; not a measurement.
{"formula": "Ba8PdAgAu2", "space_group": "P2/m", "property": "Mössbauer parameters", "of": {"nucleus": "197Au"}, "method": {"name": "r²SCAN", "program": "dft", "known_error": "Those of linear gold(I) were 11 to 38% too small, and those of square-planar gold(III) up to 1.9 mm/s off, most of all where the measured one is near zero."}, "notes": ["Spin–orbit coupling is left out, which can move the gradients at and beside Au. In our tests it moved some heavy elements' by next to nothing, and Bi's in Bi₂Se₃ by over half.", "The line was fitted to shifts from −1.47 to +2.45 mm/s, so one outside that range may be further off."], "structure": {"cell": {"a": 7.694, "b": 9.67, "c": 7.869, "beta": 90.09}, "sites": [["Ba", "2m", 0.2725, 0, 0.6874], ["Ba", "2n", 0.2829, 0.5, 0.6749], ["Ba", "4o", 0.2194, 0.2383, 0.1802], ["Pd", "1a", 0, 0, 0], ["Ag", "1b", 0, 0.5, 0], ["Au", "2l", 0.5, 0.2465, 0.5]], "relaxed_in": "r²SCAN", "starting_structure": "a calculated one from the Alexandria database"}, "values": {"sites": {"Au": {"isomer_shift_mm_per_s": null, "quadrupole_splitting_mm_per_s": 0.6, "Vzz_1e21_V_per_m2": 5.23, "asymmetry": 0.7, "Vzz_axis": "along b"}}}, "ground_state": {"method": "r²SCAN", "program": "dft", "energy_above_hull_meV_per_atom": 14, "magnetic_order": "none"}, "notes_on_the_results": {"notes": ["The parameters are for atoms at rest. Velocities are for the γ ray of 77.3 keV. The splitting has the sign of eQVzz, for the ground level's tabulated quadrupole moment Q of +547 mb (Stone, IAEA, INDC(NDS)-0833, 2021).", "At Au the isomer shift comes out as +8.56 mm/s.", "By Löwdin's projections in the DFT code, Au's d orbitals hold 9.70 electrons, and dxy + dx²−y² − (dxz + dyz)/2 − dz² is 0.00, with z along the axis of Vzz. These counts move charge from anions to cations, so they compare only between sites with like neighbours, and to about 0.03 electron. A positive imbalance makes Vzz more positive, but uneven p orbitals, which aren't counted, often outweigh it.", "The isomer shift is against a source in Pt, from the density at the nucleus by a straight line that is fitted to the measured shifts of 12 sites. It misses those by nearly a fifth of their range, so the shift isn't given as a value."]}, "run_times": {"this_property": ["r²SCAN single point with electric field gradients (12 atoms, 336 k-points): 4.4 min on 4 vCPUs (Intel Xeon).", "r²SCAN single point with electric field gradients on a coarser k-mesh as a check (12 atoms, 150 k-points): 68 s on 4 vCPUs (Intel Xeon).", "r²SCAN single point (12 atoms, 150 k-points): 31 s on 16 vCPUs (AMD EPYC).", "Together these used 30 vCPU-minutes."]}}